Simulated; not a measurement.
{"formula": "KLiMgS2", "space_group": "I-4m2", "property": "elastic stiffness", "method": {"name": "r²SCAN, from the stresses under strains of about 1% with the atoms relaxed, at 0 K", "program": "dft", "known_error": "In our tests of r²SCAN on semiconductors and insulators without moments, the bulk modulus was typically 6% from the measured one (167 crystals), and the shear modulus 4%, mostly too high (57)."}, "notes": ["The constants are the independent ones, in Voigt's notation, with x along a and y in the plane of a and b.", "The first three moduli are a polycrystal's, as Hill's means of Reuss's and Voigt's bounds, and they give the sound speeds and the Debye temperature. The hydrostatic bulk modulus is a single crystal's, in the limit of zero pressure. The minimum conductivity is Cahill's estimate of what vibrations alone would carry in the same solid fully disordered, at high temperature, and isn't the crystal's.", "An elastically stable crystal can still have unstable vibrations.", "The remaining notes are on the crystal's structure and ground state.", "The gap in r²SCAN is typically 20 to 30% too narrow, by our tests."], "caution": "Some of these results are doubtful; see the notes after them.", "values": {"bulk_modulus_GPa": 28.3, "shear_modulus_GPa": 12.3, "young_modulus_GPa": 32.2, "poisson_ratio": 0.31, "elastically_stable": true, "elastic_constants_GPa": {"C11": 74.0, "C12": 7.7, "C13": 11.8, "C33": 47.8, "C44": 3.7, "C66": 22.9}, "density_g_per_cm3": 2.01, "hydrostatic_bulk_modulus_GPa": 27.8, "bulk_modulus_bounds_GPa": [27.8, 28.7], "shear_modulus_bounds_GPa": [7.5, 17.0], "universal_anisotropy_index": 6.3, "bulk_over_shear_modulus": 2.3, "young_moduli_along_x_y_z_GPa": [70.8, 70.8, 44.4], "linear_compressibilities_along_x_y_z_per_TPa": [9.93, 9.93, 16.0], "longitudinal_sound_speed_km_per_s": 4.71, "transverse_sound_speed_km_per_s": 2.47, "mean_sound_speed_km_per_s": 2.77, "debye_temperature_K": 293, "minimum_lattice_thermal_conductivity_W_per_m_K": 0.68}, "structure": {"cell": {"a": 4.086, "c": 13.317}, "sites": [["K", "2a", 0, 0, 0], ["Li", "2c", 0, 0.5, 0.25], ["Mg", "2d", 0, 0.5, 0.75], ["S", "4e", 0, 0, 0.3508]], "relaxed_in": "r²SCAN", "starting_structure": "a calculated one, made by putting other elements into a structure from the Materials Project or the Crystallography Open Database and relaxing it with the learned potential PET-OMat"}, "ground_state": {"method": "r²SCAN", "program": "dft", "energy_above_hull_meV_per_atom": 0, "magnetic_order": "none"}, "notes_on_the_results": {"notes": ["The crystal is so anisotropic that its polycrystal's shear modulus, and what follows from that, is only a rough guide."]}, "run_times": {"this_property": ["r²SCAN relaxation in a fixed cell for the elastic constants, 5 runs (5 atoms, 147 k-points): from 7 s (2 steps) to 31 s (4 steps) on 4 vCPUs (Intel Xeon), summing to 1.7 min."]}}